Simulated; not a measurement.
{"formula": "Zr3Sn", "space_group": "Pm-3n", "property": "optical response and colour of a metal", "method": {"name": "r²SCAN", "program": "dft", "known_error": "In our tests on 21 metals, its reflectance near 633 nm missed the measured one by 4 percentage points in the median, but by 19 to 28 in copper, TiN and AuAl₂, and in an earlier test by 38 in VN."}, "notes": ["The spectrum is that of independent particles, without local fields or spin–orbit coupling. The free electrons' damping isn't calculated, but taken as 0.1 eV. The transitions between bands are smeared by 0.1 eV, and their lifetimes, which would smooth peaks and dips, are left out.", "A reflectance is a flat surface's at normal incidence, and the colour is that of its mirror reflection in daylight. They and ε are means over polarisations. The film is free-standing and has that mean ε, and the sunlight is AM1.5G. The sphere is far smaller than the wavelength, and a value for a range is a mean over photon energy.", "These are the figures of the magnetic order that is given, and can change much with that order. The plasma energy and colour can be far off if the moments are false.", "The lowest plasmon is taken as the first energy at which ε₁ rises through zero with an ε₂ under 2, or under 5 if that zero is sharp. The strongest peak of energy loss can lie far higher. Over 8 eV ε₁ often grazes zero, so the plasmon can be many eV wide, and another zero could have counted. Its energy hasn't been tested against measurement."], "caution": "The crystal's structure or ground state is in some doubt; see the notes after the results.", "values": {"unscreened_plasma_energy_of_free_electrons_eV": 3.67, "lowest_plasmon_eV": 16.25, "interband_onset_eV": null, "reflectance_percent": {"450 nm": 47, "550 nm": 55, "633 nm": 58, "650 nm": 59}, "permittivity_at_633_nm": {"ε1": -5.0, "ε2": 19}, "interband_ε2": {"0.5 eV": 95, "0.75 eV": 60, "1 eV": 29, "1.25 eV": 32, "1.5 eV": 24, "2 eV": 18, "3 eV": 13, "5 eV": 8.8}, "plasmonic_quality_−ε1/ε2_at_633_nm": 0.26, "colour_CIELAB": {"L*": 79, "a*": 3, "b*": 7, "C*": 8}, "sunlight_absorbed_by_an_opaque_piece_percent": 39, "daylight_through_a_10_nm_film_percent": 28, "absorption_of_a_small_sphere_in_water_um2_per_um3": {"400 to 700 nm": 17, "700 to 1350 nm": 5.2}, "mean_interband_ε2_from_800_to_2500_nm": 44}, "structure": {"cell": {"a": 5.637}, "sites": [["Zr", "6c", 0.25, 0, 0.5], ["Sn", "2a", 0, 0, 0]], "relaxed_in": "r²SCAN", "starting_structure": "a calculated one from the Materials Project"}, "ground_state": {"method": "r²SCAN", "program": "dft", "energy_above_hull_meV_per_atom": 24, "magnetic_order": "ferromagnetic"}, "notes_on_the_results": {"notes": ["The mean ε₁ first rises through zero at 2.61 eV, but with an ε₂ of 13 that is too damped to count as a plasmon. The lowest zero that is sharp, or has little loss, is the plasmon at 16.25 eV.", "The mean ε₂ of the transitions between bands is already over 1 at 0.3 eV, the lowest energy that is looked at, so no onset is given. A clear window, in which it stays under 1 just above the plasmon, is looked for only where the plasmon lies under 5 eV.", "The absorption of a small sphere of it in water has no strong, clear peak between 0.5 and 5 eV, but rises to 55 μm² per μm³ by 5 eV. The sphere's plasmon needs ε₁ near −3.5 and a small ε₂.", "The remaining notes are on the crystal's structure and ground state.", "DFT often gives a metal weak moments that the real one lacks, so this one's may not be real."]}, "run_times": {"this_property": ["r²SCAN single point with independent-particle optics (8 atoms, 500 k-points, 81 empty bands, spin-polarised): 12 min on 4 vCPUs (Intel Xeon)."]}}